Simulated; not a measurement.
{"step": "CHCHCHCHCH* + O* → CHCHCHCHC* + OH*", "face": "Ir(111)", "about": "Part of a network of reactions for the thermal atomic layer deposition of Ir on itself. The slab was cut from the crystal at rev-vdW-DF2's lattice (a = 3.859 Å), and is 11.1 Å thick, with its lowest 67% of atoms held. In rev-vdW-DF2's tests of this slab with Cl, CO and an adatom, a finer k-mesh than the energies' moved an energy of adsorption by up to 0.02 eV (1.0%), a wider cell (where the site was the same) by 0.05 eV (2.3%), and more held layers by 0.06 eV (2.9%), where the percentages are of those energies' mean size.", "method": "Plane-wave PAW DFT in our DFT code. rev-vdW-DF2 made the structures and vibrations, from starts that learned potentials proposed, and r²SCAN+rVV10, optB88-vdW and RPBE are single points on those structures. optB88-vdW is close kin to rev-vdW-DF2, so their agreement shows little, and RPBE has no dispersion, so it binds large fragments too weakly. A star marks what is adsorbed. Each fragment is alone in its cell on a clean face, where a film that grows is crowded and rough. Energies are electronic, with no zero-point energy unless they say so. The slab is Ir96, with its lowest 64 atoms held, in a cell of 1.03 nm² by 27.5 Å, with a dipole correction. Its k-mesh is 2×2 shifted for structures and 3×3 shifted for energies, which are extrapolated from a Gaussian smearing of 0.2 eV. Each energy had a search for lower electronic states. rev-vdW-DF2's also tested for a magnet, and the other methods have spin only where it found one. Wavenumbers are with the slab held still, so by the reduced mass the stretch of a bond to one of its atoms is too low, by up to about half where that atom is much the lighter. Reactants and products are each at their lowest found, and apart, from runs that aren't among those timed here. Atoms count as bonded within 1.22 times the sum of their covalent radii plus 0.1 Å, and hollows of different stacking aren't told apart.", "search": "The learned potential PET-MAD began 18 scans and 40 guesses with the bonds half made, and refined the lowest, which it also tried at 24 other places. Another learned potential climbed from 32 copies of the lowest tops. DFT tried 3 of the lowest paths, and a lower one may exist. Moves between sites and conformers are taken to be faster than the step. One calculator jumped between all these structures, which is the likely cause of any warning on its trajectory's energy.", "known_errors": ["Against 15 barriers of small molecules on Ru, Rh, Ir and NiAl, derived from measurements (three are those of functionals that match molecular beams, one of them RPBE), the mean absolute error was 0.41 eV (46% of the mean size) in rev-vdW-DF2, 0.50 (55%) in r²SCAN+rVV10, 0.35 (39%) in optB88-vdW and 0.16 (18%) in RPBE. On average rev-vdW-DF2 put the 7 from the gas 0.56 eV (77%) too low, the 5 splittings on the surface 0.29 eV (31%) too low and the 3 recombinations 0.28 eV (22%) too high. In rev-vdW-DF2, 29 differences between them of over 0.2 eV (0.87 on average) were 58% off, and 86% had the right sign. So rev-vdW-DF2 missed our pass mark (0.2 eV and 25%, with differences under 50% off and 85% right in sign). RPBE met it. Trends between faces are barely tested. No measured case had a halogen, a precursor or a large ligand, or was on Mo or a silicide.", "A random 162 steps were searched again on PET-MAD alone, about three times as hard and from another seed. In rev-vdW-DF2 its top was over 0.1 eV lower (about 14% of a typical barrier) in 24, and that much higher in 11. Only 10 of the lower ones were converged saddles that lead to the products, and those were at most 0.5 eV lower.", "As a test of the program alone, VASP made r²SCAN+rVV10 single points on the same structures for 1099 steps of smaller fragments without spin. Its barriers differed from our DFT code's by a mean 0.004 eV (0.6% of their mean size), and by at most 0.03."], "outcome": "The top is a saddle that was converged on DFT's forces, with a negative curvature along its mode. DFT relaxations from its two sides gave the structures before and after it. Those could stop at 0.05 eV/Å, so either may be a shelf and no true minimum.", "top_above_the_reactants_eV": {"rev-vdW-DF2": 1.38, "r²SCAN+rVV10": 1.4, "optB88-vdW": 1.46, "RPBE": 1.4, "range": "0.08 eV, 6% of their mean size (0.08 eV without RPBE)"}, "reaction_energy_eV": {"rev-vdW-DF2": -0.01, "r²SCAN+rVV10": -0.11, "optB88-vdW": 0.03, "RPBE": -0.06, "range": "0.14 eV, of values near zero (0.14 eV without RPBE)", "signs": "too near zero to tell"}, "rates": {"about": "By transition-state theory, at kT/h over the highest in free energy of the top and the two sides, with no tunnelling, diffusion or count of equivalent paths. Where two fragments meet, a constant is per site, and is to be multiplied by both coverages. The adsorbate's atoms vibrate harmonically on a rigid slab, with imaginary modes and those under 50 cm⁻¹ raised to that, which understates the entropy of what is loosely bound.", "°C": [200, 300, 400], "forward": {"rev-vdW-DF2_zero_point_change_to_the_top_eV": -0.15, "rev-vdW-DF2_prefactor_over_the_top_at_300_°C_per_s": "1.0e+13", "log10_rate_constant_per_s": {"rev-vdW-DF2": [-0.1, 2.2, 3.9], "r²SCAN+rVV10": [-0.4, 2.0, 3.7], "optB88-vdW": [-1.0, 1.5, 3.3], "RPBE": [-0.4, 2.0, 3.7], "range": [0.9, 0.7, 0.6], "range_without_RPBE": [0.9, 0.7, 0.6]}}, "backward": {"rev-vdW-DF2_zero_point_change_to_the_top_eV": -0.16, "rev-vdW-DF2_prefactor_over_the_top_at_300_°C_per_s": "6.0e+12", "log10_rate_constant_per_s": {"rev-vdW-DF2": [-0.3, 2.0, 3.6], "r²SCAN+rVV10": [-1.6, 0.9, 2.7], "optB88-vdW": [-0.7, 1.7, 3.4], "RPBE": [-1.2, 1.3, 3.0], "range": [1.3, 1.1, 0.9], "range_without_RPBE": [1.3, 1.1, 0.9]}}}, "in_rev-vdW-DF2": {"apart": {"CHCHCHCHCH*": "C to 2 Ir (×2); C to 1 Ir (×3)", "O*": "O to 3 Ir", "CHCHCHCHC*": "C to 3 Ir; C to 1 Ir (×3); C to 2 Ir", "OH*": "O to 2 Ir"}, "along_the_path": {"before": {"eV_against_the_top_on_the_structures_mesh": -1.2, "parting_C9–H10_Å": 1.1, "forming_H10–O11_Å": 2.32, "bonded": "C to 2 Ir (×2); C to 1 Ir (×3); O to 3 Ir"}, "top": {"eV_against_the_top_on_the_structures_mesh": 0.0, "parting_C9–H10_Å": 1.39, "forming_H10–O11_Å": 1.28, "bonded": "C to 2 Ir; C to 1 Ir (×3); C to 3 Ir; O to 2 Ir"}, "after": {"eV_against_the_top_on_the_structures_mesh": -0.85, "parting_C9–H10_Å": 2.32, "forming_H10–O11_Å": 0.98, "bonded": "C to 2 Ir; C to 1 Ir (×3); C to 3 Ir; O to 2 Ir"}}, "at_the_top": {"bonds_to_the_slab_Å": {"C1–Ir(s)": [2.06, 2.1], "C3–Ir(s)": [2.19], "C5–Ir(s)": [2.26], "C7–Ir(s)": [2.15], "C9–Ir(s)": [2.01, 2.16, 2.28], "O11–Ir(s)": [2.05, 2.18]}, "own_bonds_Å": {"C1–C3": 1.47, "C3–C5": 1.43, "C5–C7": 1.48, "C7–C9": 1.45, "C9–H10": 1.39}, "bader_charge_e": -1.05, "bader_charges_e": {"C1": -0.21, "C3": -0.06, "C5": -0.06, "C7": -0.07, "C9": -0.46, "O11": -0.84}, "work_function_eV": {"clean": 5.75, "with_it": 4.82}, "d_band_centre_of_the_bonded_atoms_when_clean_eV": -2.13, "largest_move_of_a_slab_atom_Å": 0.21, "wavenumbers_cm-1": "1631i 193 216 252 282 340 373 424 440 465 502 523 562 605 737 787 827 841 888 938 943 1001 1100 1137 1162 1275 1328 1363 1375 2975 3018 3028 3061", "structure_Å": "C1 0.00 0.00 1.71; H2 0.73 -0.35 2.45; C3 -1.18 0.75 2.16; H4 -1.00 1.69 2.71; C5 -2.49 0.19 2.25; H6 -3.25 0.78 2.77; C7 -2.81 -1.25 2.11; H8 -3.55 -1.66 2.81; C9 -1.84 -2.13 1.49; H10 -1.12 -3.20 1.98; O11 -0.52 -4.26 1.57; Ir(s) 0.76 0.98 0.06; Ir(s) -0.54 -1.34 0.17; Ir(s) -2.08 1.02 0.19; Ir(s) -3.44 -1.37 0.06; Ir(s) -2.04 -3.76 0.09; Ir(s) 0.78 -3.75 0.07"}}, "run_times": ["a search for a fragment's poses with the learned potential PET-MAD (106 atoms): 635 s on 16 vCPUs (AMD EPYC).", "a search for a step's saddles with the learned potential PET-MAD (107 atoms): 2,622 s on 16 vCPUs (AMD EPYC).", "rev-vdW-DF2 search for a saddle and its ends in our DFT code, with the learned potential PET-MAD choosing the steps (107 atoms): 1,722 s on 16 vCPUs (AMD EPYC).", "rev-vdW-DF2 relaxation of a slab in our DFT code (96 atoms): 58 s on 16 vCPUs (AMD EPYC).", "rev-vdW-DF2 single point on a slab in our DFT code, with a search for lower electronic states, 3 runs (96 to 107 atoms): 30 to 795 s each on 16 vCPUs (AMD EPYC).", "r²SCAN+rVV10 single point on a slab in our DFT code, with a search for lower electronic states, 2 runs (96 to 107 atoms): 206 to 320 s each on 16 vCPUs (AMD EPYC).", "optB88-vdW single point on a slab in our DFT code, with a search for lower electronic states, 2 runs (96 to 107 atoms): 52 to 114 s each on 16 vCPUs (AMD EPYC).", "RPBE single point on a slab in our DFT code, with a search for lower electronic states, 2 runs (96 to 107 atoms): 39 to 85 s each on 16 vCPUs (AMD EPYC).", "searches for saddles and their ends with a learned potential, and not DFT (107 atoms): 18 s on one shared H100.", "rev-vdW-DF2 force constants of an adsorbate by finite differences in our DFT code, 2 runs (107 atoms): 885 to 1,209 s each on 16 vCPUs (AMD EPYC)."]}